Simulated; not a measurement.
{"formula": "Yb4Bi3O12", "space_group": "P1", "property": "altermagnetism and spin splitting", "method": {"name": "r²SCAN", "program": "dft", "known_error": "Its classing of a given order agreed with a second analysis for all 137 antiferromagnets in our tests, so it is as sure as the calculated order and structure."}, "notes": ["The values leave out spin–orbit coupling.", "The remaining notes are on the crystal's structure and ground state.", "r²SCAN binds trivalent Yb too weakly, by about 0.6 eV for each Yb atom beyond its usual error, and divalent YbCl₂ by 0.4, in our tests against measurement. It also puts Yb's filled 4f levels too high, which narrows the gap of a compound of divalent Yb or closes it.", "Beside the open 4f shell of trivalent Ce, Eu or Yb, the gap in r²SCAN usually opens at the 4f levels, and was 4 to 8 times too narrow in our tests on five oxides.", "r²SCAN can choose the wrong magnetic order, or give one to a crystal that really has none."], "caution": "The crystal's structure or ground state is in some doubt; see the notes after the results.", "structure": {"cell": {"a": 6.484, "b": 6.493, "c": 6.548, "alpha": 99.42, "beta": 98.98, "gamma": 99.02}, "sites": [["Yb", "1a", 0, 0, 0], ["Yb", "1a", 0.0876, 0.5559, 0.2513], ["Yb", "1a", 0.3006, 0.1651, 0.5274], ["Yb", "1a", 0.8404, 0.4682, 0.7017], ["Bi", "1a", 0.3738, 0.7178, 0.7819], ["Bi", "1a", 0.5521, 0.2603, 0.0749], ["Bi", "1a", 0.7011, 0.8681, 0.3989], ["O", "1a", 0.0133, 0.9294, 0.3386], ["O", "1a", 0.1042, 0.6804, 0.9622], ["O", "1a", 0.12, 0.4405, 0.56], ["O", "1a", 0.267, 0.2757, 0.2154], ["O", "1a", 0.2676, 0.0513, 0.8199], ["O", "1a", 0.3801, 0.7947, 0.4216], ["O", "1a", 0.5195, 0.4262, 0.8094], ["O", "1a", 0.6345, 0.9215, 0.0834], ["O", "1a", 0.648, 0.1764, 0.4873], ["O", "1a", 0.7433, 0.547, 0.316], ["O", "1a", 0.7873, 0.8083, 0.7025], ["O", "1a", 0.8761, 0.2941, 0.9826]], "relaxed_in": "r²SCAN", "starting_structure": "a guess, made by putting other elements into another crystal's structure, and relaxing or resizing it with learned potentials"}, "values": {"is_altermagnet": false, "largest_spin_moment_within_a_sphere_μB": 0.92}, "ground_state": {"method": "r²SCAN", "program": "dft", "energy_above_hull_meV_per_atom": 14, "magnetic_order": "antiferromagnetic"}, "notes_on_the_results": {"notes": ["In the calculated order, spins are opposed in all of the Yb1–Yb3 pairs at 3.59 Å and in none of the Yb2–Yb4 pairs at 3.62 Å. An element's sites are numbered as they come in the structure. The real crystal's pattern can be another.", "It isn't an altermagnet, since a translation takes one spin's atoms to the other's, which makes the two spins' bands the same at every k-point. None of the orders that were searched is one.", "The remaining notes are on the crystal's structure and ground state.", "The ground state's band edges weren't searched for again with spin–orbit coupling, so its gap with that may be too wide."]}}